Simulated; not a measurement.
{"formula": "LaPd2Cu", "space_group": "R-3m", "property": "orbital make-up of the electronic states", "method": {"name": "r²SCAN, with Löwdin's projections of the states", "program": "our DFT code", "known_error": "In our tests on 61 crystals, our DFT code and VASP agreed within 0.05 eV on a centre and 1 point on a share nine times in ten, but another choice of orbitals often changes a share by 10 to 60% of itself, and typically moves a centre by 0.1 eV, or by 0.3 for an early metal's d and 0.7 for a metal's p."}, "notes": ["Our DFT code projects the states on free atoms' orbitals, made orthogonal by Löwdin's method, and our own script averages over energy, so counts and shares are approximate.", "A shell's centre is the mean energy of the middle 80% of its filled states, over all its element's atoms, and its marks are the means around their 10% and 90% points. Its count includes its share of the bonds, so a formally empty shell has one too.", "Energies are from the Fermi level, and states are counted down to −12 eV, or −17 for La 5d. A shell may have gaps between its marks, so its centre is a mean and needn't be a level. Weight in a distant band can pull a mark far out, and the centre too.", "Densities of states are of both spins, and are converged to about 5%, except beside narrow peaks and in dips. Those at the Fermi level are averaged over about 0.1 eV, so beside a steep edge they take in its tail.", "The rest of the states lies in shells that aren't named, such as most elements' outer s, or in no orbital, as between the atoms. Most metals' empty p shells aren't projected on, so their neighbours' counts and shares take in part of that weight.", "The d shell of La is wide enough to take in part of the neighbours' states, so its weight in the filled states and at the Fermi level can be too high.", "The f shell of La is empty in the free atom, so its count is mixed in from other states, and its weight in the filled states and at the Fermi level depends much on the projection."], "values": {"filled_shells": {"La 5d": {"electrons_per_atom": 2.0, "centre_eV": -2.52, "lower_mark_eV": -4.7, "upper_mark_eV": -0.3}, "La 4f": {"electrons_per_atom": 0.2, "centre_eV": -2.36, "lower_mark_eV": -4.2, "upper_mark_eV": -0.5}, "Pd 4d": {"electrons_per_atom": 9.3, "centre_eV": -3.09, "lower_mark_eV": -4.4, "upper_mark_eV": -1.6}, "Cu 3d": {"electrons_per_atom": 9.7, "centre_eV": -2.46, "lower_mark_eV": -4.0, "upper_mark_eV": -1.5}}, "states_at_the_fermi_level_per_eV_per_atom": 0.44, "mean_states_per_eV_per_atom_in_ranges_from_the_fermi_level": {"−1.5 to 0 eV": 0.64, "−0.3 to 0 eV": 0.48, "0 to 0.3 eV": 0.42, "0 to 1.5 eV": 0.55}, "shares_at_the_fermi_level_percent": {"La 5d": 41, "Pd 4d": 15, "Cu 3d": 8, "La 4f": 3, "the rest": 34}, "states_at_the_fermi_level_per_eV_per_atom_of_its_element": {"La 5d": 0.71, "La 4f": 0.046, "Pd 4d": 0.13, "Cu 3d": 0.15}}, "structure": {"cell": {"a": 4.356, "c": 14.517}, "sites": [["La", "3a", 0, 0, 0], ["Pd", "6c", 0, 0, 0.2087], ["Cu", "3b", 0, 0, 0.5]], "relaxed_in": "r²SCAN", "starting_structure": "a calculated one from the Alexandria database"}, "ground_state": {"method": "r²SCAN", "program": "our DFT code", "energy_above_hull_meV_per_atom": 75, "magnetic_order": "none"}, "notes_on_the_results": {"notes": ["Within 1.5 eV of the Fermi level the density of states, per eV and atom and averaged over about 0.1 eV, is highest (1.23) at the lower end of that range. Within 1.5 eV of the Fermi level it is lowest (0.41) at +0.40 eV.", "The remaining notes are on the crystal's structure and ground state.", "Another structure of this formula, one from Alexandria in space group Pnma, lies 53 meV per atom below the crystal."]}, "run_times": {"this_property": ["Our DFT code, r²SCAN single point with density of states (4 atoms, 10×10×10 k-mesh, 18×18×18 k-mesh for the density of states): 57 s on 4 vCPUs (Intel Xeon)."]}}